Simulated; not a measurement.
{"material": "amorphous Si₆₈B₃₂ oxynitride with 50% N", "family": "silicate glasses and oxynitrides", "design": {"base": "Si", "second": "B", "second_percent": 32, "third": null, "third_percent": 0, "fourth": null, "fourth_percent": 0, "nitrogen": 50}, "nominal_atomic_percent": {"B": 12.94, "N": 29.77, "O": 29.77, "Si": 27.51}, "method": "One cell of this glass, which learned potentials quenched from the melt and DFT then relaxed. One cell's values scatter about the glass's. Springs kept the hot anions from pairing. So fast a quench leaves more disorder than a real glass has, and the composition may really crystallise or unmix. VASP then calculated the cells in r²SCAN+rVV10 at one k-point, without spin. A learned potential proposes how the ions follow a strain or a field, and directions in which it slides are pinned. That can leave one cell's modulus a fifth too high. The moduli are Voigt's averages, an upper bound. Neighbours are counted within 1.32 times the cation's usual distance to its three nearest anions, and their means are over the cations. The mean bond length averages each kind of bond's median. The formation energy is from the elements' crystals and molecules, with no correction. The electrons' responses are plain r²SCAN's. The spectrum is of independent electrons on a finer mesh, with the empty bands raised by HSE06's shift. Tauc's line is fitted where α is 30,000 to 200,000 per cm, and no gap is given where it ends well below the cells' lowest transitions. The index is at 633 nm, from ε∞ in a finite field, with that spectrum's dispersion.", "check_against_measurements": {"summary": "Against measurements on dense films and bulk glasses of oxides and oxynitrides, this method's mean error, and its root-mean-square error in a change, were: density 1% low and 5% (45 cases); Young's modulus 18% low and 21% (29 cases); index 1% high and 3% (34 cases); dielectric constant κ 3% low and 37% (76 cases); Tauc gap 13% low and 23% (31 cases, and 1 with no value). Over amorphous materials of all sorts, they were 1% high and 2% for 50 bond lengths, and 1% high and 13% for 53 coordination numbers. No formation energy or thermal conductivity was compared.", "properties": {"density": {"bar": "met", "least_change_taken_as_resolved": "12%"}, "Young's modulus": {"bar": "missed, with an error in a change of 21% (23% among films), against a bar of 11% and 64% for predicting no change", "least_change_taken_as_resolved": "26%"}, "refractive index": {"bar": "missed, with an error in a change of 4.1% among films, against a bar of 3.5% and 19% for predicting no change", "least_change_taken_as_resolved": "7%"}, "dielectric constant κ": {"bar": "missed, with an error in a change of 37% (45% among films), against a bar of 15% and 90% for predicting no change", "least_change_taken_as_resolved": "57%"}, "Tauc gap": {"bar": "missed, with an error in a change of 23%, against a bar of 9% and 39% for predicting no change", "least_change_taken_as_resolved": "26%"}, "mean bond length": {"bar": "missed, with an error in a change of 2.7% among films, against a bar of 2% and 22% for predicting no change", "least_change_taken_as_resolved": "4%"}, "mean coordination number": {"bar": "missed, with an error in a change of 13% (15% among films), against a bar of 10% and 69% for predicting no change", "least_change_taken_as_resolved": "17%"}}}, "caution": "Some of these results are doubtful; see the notes after them.", "atoms_in_the_cell": {"B": 13, "N": 31, "O": 31, "Si": 29}, "density_g_per_cm3": 2.408, "youngs_modulus_gpa": 118.825, "mean_coordination": 3.548, "mean_bond_length_angstrom": 1.621, "formation_energy_ev_per_atom": -1.788, "bulk_modulus_gpa": 89.935, "shear_modulus_gpa": 46.423, "hse06_gap_between_levels_at_gamma_ev": 0.162, "failures": ["It gave no response to a field. Its gap in r²SCAN is under 0.25 eV, which is too narrow for a finite field."], "structure_from_the_learned_potential": {"cubic_cell_side_angstrom": 10.898, "positions_angstrom": {"B": [[5.589, 8.107, 6.044], [0.628, 3.416, 3.988], [6.989, 10.143, 9.952], [0.187, 9.296, 9.215], [2.565, 7.508, 4.713], [1.529, 1.85, 10.882], [2.61, 6.481, 0.583], [4.676, 8.899, 10.135], [7.081, 2.066, 5.806], [10.626, 10.616, 6.981], [3.408, 2.973, 0.713], [6.321, 7.132, 3.689], [8.973, 6.552, 5.51]], "N": [[6.744, 6.889, 2.478], [8.771, 5.32, 9.294], [9.162, 7.902, 5.83], [2.848, 9.82, 2.441], [4.068, 2.864, 1.983], [4.029, 3.113, 4.872], [0.404, 4.716, 3.371], [8.914, 5.275, 5.424], [10.73, 6.532, 7.694], [9.437, 6.438, 1.848], [2.042, 3.156, 0.343], [0.315, 1.953, 10.051], [5.846, 9.612, 9.904], [5.878, 7.373, 4.896], [4.769, 5.081, 6.88], [7.417, 4.724, 0.792], [8.47, 2.27, 5.64], [10.372, 3.831, 0.936], [8.939, 9.137, 1.151], [2.709, 6.62, 8.278], [10.587, 2.877, 4.862], [1.835, 7.254, 3.523], [4.283, 2.425, 10.565], [4.254, 4.794, 9.434], [10.0, 10.627, 5.641], [8.615, 3.876, 3.101], [0.694, 5.316, 9.692], [0.016, 1.151, 7.257], [1.661, 5.661, 1.239], [2.831, 0.433, 4.876], [10.734, 9.409, 7.766]], "O": [[3.294, 5.09, 3.272], [5.138, 10.202, 3.976], [10.654, 10.179, 10.117], [6.155, 9.356, 6.301], [6.692, 2.283, 1.552], [8.576, 2.703, 10.168], [8.135, 10.741, 10.012], [2.71, 6.482, 5.611], [5.935, 4.19, 3.222], [3.109, 7.541, 1.254], [0.872, 8.163, 9.588], [0.607, 8.385, 1.488], [6.506, 6.39, 8.441], [4.779, 0.366, 1.295], [10.55, 3.621, 7.921], [4.635, 7.541, 9.924], [1.765, 2.714, 3.659], [7.787, 9.925, 4.299], [7.502, 7.185, 10.749], [8.608, 7.985, 8.496], [6.403, 0.915, 5.614], [3.116, 8.732, 4.921], [6.41, 3.225, 6.061], [2.134, 0.711, 0.438], [10.029, 8.686, 3.551], [3.536, 9.563, 10.612], [4.497, 2.616, 7.7], [6.62, 3.868, 9.004], [2.188, 2.757, 8.488], [9.603, 0.973, 0.969], [4.662, 7.752, 6.989]], "Si": [[10.285, 5.09, 8.581], [9.223, 9.332, 4.77], [7.821, 4.124, 10.095], [3.706, 6.469, 6.888], [7.154, 3.762, 2.196], [0.928, 4.481, 0.258], [9.951, 8.164, 1.985], [3.721, 3.124, 9.061], [9.828, 7.964, 7.411], [9.028, 3.71, 4.813], [3.568, 6.331, 9.757], [9.88, 4.813, 2.303], [2.87, 1.956, 4.529], [9.359, 10.394, 0.229], [4.35, 3.889, 3.321], [1.791, 5.638, 2.95], [7.737, 6.43, 1.268], [10.009, 1.496, 5.764], [0.571, 2.331, 8.401], [6.379, 10.301, 5.02], [3.328, 10.577, 0.95], [4.842, 3.478, 6.339], [2.034, 8.337, 2.211], [5.197, 1.899, 1.062], [3.505, 10.066, 4.055], [9.882, 2.346, 0.16], [7.853, 6.786, 9.249], [5.635, 5.036, 8.417], [1.132, 6.754, 8.796]]}}, "structure_relaxed_by_dft": {"cubic_cell_side_angstrom": 10.914, "positions_angstrom": {"B": [[5.638, 8.078, 6.066], [0.624, 3.42, 4.009], [6.95, 10.137, 9.919], [0.183, 9.305, 9.231], [2.599, 7.521, 4.695], [1.517, 1.847, 10.901], [2.622, 6.475, 0.604], [4.668, 8.909, 10.099], [7.092, 2.057, 5.822], [10.65, 10.643, 7.004], [3.375, 2.994, 0.741], [6.373, 7.085, 3.72], [9.008, 6.573, 5.507]], "N": [[6.729, 6.939, 2.468], [8.773, 5.341, 9.325], [9.213, 7.929, 5.816], [2.868, 9.839, 2.417], [4.045, 2.855, 2.018], [4.022, 3.108, 4.878], [0.403, 4.724, 3.388], [8.905, 5.292, 5.46], [10.745, 6.544, 7.715], [9.432, 6.467, 1.891], [2.014, 3.152, 0.367], [0.291, 1.952, 10.08], [5.807, 9.622, 9.721], [6.052, 7.263, 4.985], [4.779, 5.083, 6.887], [7.395, 4.773, 0.8], [8.479, 2.278, 5.676], [10.364, 3.852, 0.947], [8.946, 9.177, 1.229], [2.714, 6.637, 8.296], [10.589, 2.894, 4.881], [1.829, 7.28, 3.522], [4.281, 2.491, 10.6], [4.241, 4.796, 9.39], [10.033, 10.661, 5.655], [8.605, 3.904, 3.123], [0.68, 5.325, 9.717], [0.021, 1.165, 7.277], [1.657, 5.672, 1.247], [2.865, 0.403, 4.866], [10.752, 9.432, 7.789]], "O": [[3.291, 5.114, 3.286], [5.193, 10.193, 3.926], [10.637, 10.164, 10.16], [6.193, 9.326, 6.241], [6.682, 2.322, 1.562], [8.562, 2.71, 10.228], [8.103, 10.705, 10.083], [2.709, 6.5, 5.615], [5.916, 4.245, 3.218], [3.122, 7.544, 1.248], [0.879, 8.177, 9.608], [0.613, 8.391, 1.473], [6.499, 6.4, 8.493], [4.795, 0.376, 1.239], [10.536, 3.63, 7.956], [4.646, 7.537, 9.961], [1.749, 2.699, 3.676], [7.827, 9.93, 4.287], [7.578, 7.261, 10.778], [8.613, 7.995, 8.478], [6.419, 0.896, 5.617], [3.242, 8.704, 4.864], [6.405, 3.213, 6.072], [2.14, 0.702, 0.411], [10.079, 8.757, 3.541], [3.55, 9.574, 10.607], [4.49, 2.616, 7.708], [6.626, 3.863, 9.032], [2.168, 2.781, 8.515], [9.592, 0.971, 0.994], [4.677, 7.734, 6.964]], "Si": [[10.289, 5.107, 8.598], [9.27, 9.373, 4.789], [7.826, 4.14, 10.12], [3.689, 6.463, 6.898], [7.145, 3.791, 2.214], [0.921, 4.484, 0.265], [9.998, 8.155, 2.017], [3.705, 3.109, 9.068], [9.861, 7.985, 7.414], [9.027, 3.726, 4.848], [3.579, 6.335, 9.769], [9.897, 4.807, 2.335], [2.88, 1.93, 4.498], [9.364, 10.433, 0.236], [4.334, 3.897, 3.337], [1.782, 5.653, 2.959], [7.767, 6.447, 1.261], [10.027, 1.514, 5.789], [0.551, 2.342, 8.432], [6.412, 10.323, 4.983], [3.333, 10.598, 0.926], [4.837, 3.456, 6.339], [2.048, 8.359, 2.203], [5.183, 1.928, 1.074], [3.551, 10.078, 4.021], [9.889, 2.358, 0.181], [7.868, 6.81, 9.261], [5.663, 5.027, 8.417], [1.126, 6.758, 8.827]]}}, "notes_on_the_results": {"known_limit": "Over the 6 cells of amorphous Si₆₈B₃₂ oxynitride with 50% N, 14 of the 78 B atoms have only two neighbours. The learned potential's fast quench often leaves such atoms, so boron's coordination here, and the properties that depend on it, needn't be a real glass's. "}, "run_times": ["melt and quench on the learned potential PET-MAD-S 1.6, 6 runs (99 to 104 atoms): 7,126 to 8,807 s each on 4 vCPUs (AMD EPYC).", "r²SCAN+rVV10 relaxation in VASP, 6 runs (99 to 104 atoms): 191 to 1,734 s each on 16 vCPUs (AMD EPYC, Intel Xeon).", "r²SCAN response to a field in VASP, 3 runs (99 to 101 atoms): 464 to 1,180 s each on 16 vCPUs (AMD EPYC, Intel Xeon).", "r²SCAN response to a field in VASP (again, by damped steps, as the Born charges had missed their sum rule) (99 atoms): 1,432 s on 16 vCPUs (AMD EPYC).", "r²SCAN+rVV10 force constants in VASP, 3 runs (99 to 101 atoms): 329 to 557 s each on 16 vCPUs (AMD EPYC, Intel Xeon).", "r²SCAN+rVV10 elastic constants in VASP, 6 runs (99 to 104 atoms): 502 to 5,782 s each on 16 vCPUs (Intel Xeon).", "HSE06 levels in VASP, 4 runs (99 to 104 atoms): 74 to 1,548 s each on 16 vCPUs (AMD EPYC, Intel Xeon).", "r²SCAN optical spectrum in VASP, 4 runs (99 to 104 atoms): 356 to 651 s each on 16 vCPUs (AMD EPYC, Intel Xeon).", "r²SCAN response to a field in VASP, with no result: 140 s on 16 vCPUs (AMD EPYC)."]}